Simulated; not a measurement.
{"formula": "BaAg2ZnF6", "space_group": "P2_1/c", "property": "phonon spectrum", "method": {"name": "harmonic phonons by finite displacements in r²SCAN", "program": "Our DFT code for the forces and phonopy 4.13 for the interpolation, with our own scripts for the force constants and sums", "known_error": "In our tests of r²SCAN, 11 of 136 crystals with a measured structure had an imaginary mode, and in 7 crystals whose lowest mode was at 20i to 73i cm⁻¹, VASP's lay within 9 cm⁻¹ of it."}, "notes": ["The force constants are from frozen waves at 8 distinct wavevectors, on a superlattice that is at least 11 Å across.", "The LO–TO splitting is from Born charges and ε∞ found by perturbation theory in our DFT code with r²SCAN.", "The optical frequencies at Γ are without the shift of the longitudinal modes.", "The zone's boundary is listed only where a wave doubles the cell.", "The dispersion's lines are in the reciprocal axes of the conventional cell, and run from Γ up to the wave that doubles the primitive cell. A point with * is interpolated, which is least sure for the lowest branches, and can make a real mode imaginary. At ζ = 0 the longitudinal modes have their shift for that direction.", "A negative frequency is an imaginary one.", "Wavevectors q are in the reciprocal axes of the conventional cell.", "The remaining notes are on the crystal's structure and ground state.", "r²SCAN puts Cu's and Ag's filled d levels too high, so such a compound's gap is typically 1 to 2 eV too narrow, and can close."], "caution": "Some of these results are doubtful; see the notes after them.", "values": {"has_imaginary_modes": true, "most_imaginary_frequency_cm-1": -52, "most_imaginary_at": "q = (1/2, 0, 0)", "highest_frequency_cm-1": 448, "optical_frequencies_at_gamma_cm-1": [-13, 32, 39, 43, 51, 56, 61, 61, 67, 73, 76, 80, 82, 88, 90, 92, 98, 104, 106, 122, 123, 124, 127, 153, 158, 162, 164, 166, 174, 180, 189, 195, 201, 208, 214, 215, 221, 237, 241, 248, 256, 258, 264, 269, 282, 283, 290, 314, 320, 322, 322, 328, 335, 410, 413, 443, 443], "highest_longitudinal_frequency_at_gamma_cm-1": 447, "frequencies_at_zone_boundary_cm-1": {"q = (1/2, 0, 0)": [-52, -28, -18, 30, 44, 48, 53, 58, 60, 63, 64, 67, 71, 74, 84, 86, 92, 94, 106, 106, 109, 118, 127, 130, 131, 137, 145, 152, 158, 165, 167, 174, 186, 189, 200, 204, 213, 224, 227, 229, 232, 232, 233, 252, 254, 261, 272, 274, 282, 289, 307, 315, 331, 335, 342, 343, 438, 439, 441, 441], "q = (0, 1/2, 1/2)": [-42, -42, 40, 40, 41, 41, 46, 46, 50, 50, 73, 73, 76, 76, 91, 91, 94, 94, 110, 110, 118, 118, 120, 120, 126, 126, 142, 142, 164, 164, 177, 177, 185, 185, 203, 203, 206, 206, 233, 233, 241, 241, 249, 249, 249, 249, 285, 285, 287, 287, 309, 309, 318, 318, 356, 356, 436, 436, 443, 443], "q = (1/2, 1/2, 0)": [-31, -31, 32, 32, 42, 42, 53, 53, 56, 56, 61, 61, 74, 74, 80, 80, 87, 87, 98, 98, 116, 116, 124, 124, 131, 131, 152, 152, 162, 162, 174, 174, 189, 189, 206, 206, 209, 209, 225, 225, 238, 238, 244, 244, 255, 255, 286, 286, 300, 300, 319, 319, 324, 324, 352, 352, 412, 412, 447, 447], "q = (0, 1/2, 0)": [4, 4, 33, 33, 43, 43, 47, 47, 62, 62, 65, 65, 75, 75, 82, 82, 93, 93, 105, 105, 115, 115, 117, 117, 127, 127, 146, 146, 161, 161, 171, 171, 187, 187, 200, 200, 214, 214, 226, 226, 235, 235, 249, 249, 260, 260, 286, 286, 292, 292, 317, 317, 317, 317, 349, 349, 435, 435, 444, 444], "q = (1/2, 0, 1/2)": [9, 9, 23, 23, 36, 36, 47, 47, 53, 53, 63, 63, 72, 72, 82, 82, 93, 93, 112, 112, 116, 116, 120, 120, 134, 134, 148, 148, 162, 162, 176, 176, 183, 183, 198, 198, 209, 209, 227, 227, 235, 235, 243, 243, 267, 267, 276, 276, 289, 289, 321, 321, 324, 324, 336, 336, 438, 438, 442, 442], "q = (0, 0, 1/2)": [14, 14, 30, 30, 33, 33, 48, 48, 57, 57, 68, 68, 74, 74, 82, 82, 86, 86, 99, 99, 103, 103, 123, 123, 134, 134, 155, 155, 168, 168, 175, 175, 184, 184, 204, 204, 210, 210, 221, 221, 248, 248, 252, 252, 266, 266, 277, 277, 293, 293, 302, 302, 332, 332, 359, 359, 412, 412, 443, 443], "q = (1/2, 1/2, 1/2)": [20, 20, 32, 32, 40, 40, 53, 53, 58, 58, 60, 60, 70, 70, 84, 84, 86, 86, 103, 103, 105, 105, 115, 115, 129, 129, 150, 150, 170, 170, 171, 171, 184, 184, 210, 210, 211, 211, 221, 221, 240, 240, 242, 242, 258, 258, 290, 290, 303, 303, 315, 315, 332, 332, 341, 341, 412, 412, 447, 447]}, "dispersion_cm-1": {"(ζ, 0, 0)": {"ζ = 0": [-13, 0, 0, 0, 35, 39, 43, 51, 57, 61, 61, 73, 75, 76, 80, 83, 88, 90, 98, 104, 106, 122, 122, 123, 125, 127, 153, 158, 164, 164, 166, 174, 180, 189, 195, 201, 210, 215, 221, 232, 241, 248, 253, 256, 258, 264, 282, 283, 290, 303, 314, 320, 322, 328, 331, 343, 413, 435, 443, 443], "ζ = 1/4*": [-35, 13, 16, 29, 41, 46, 53, 54, 56, 60, 62, 62, 71, 74, 77, 89, 92, 94, 98, 98, 110, 115, 117, 128, 130, 138, 150, 158, 164, 164, 172, 173, 176, 194, 196, 204, 205, 219, 222, 230, 232, 241, 246, 256, 262, 263, 272, 284, 284, 291, 310, 314, 326, 335, 339, 341, 427, 436, 442, 442], "ζ = 1/2": [-52, -28, -18, 30, 44, 48, 53, 58, 60, 63, 64, 67, 71, 74, 84, 86, 92, 94, 106, 106, 109, 118, 127, 130, 131, 137, 145, 152, 158, 165, 167, 174, 186, 189, 200, 204, 213, 224, 227, 229, 232, 232, 233, 252, 254, 261, 272, 274, 282, 289, 307, 315, 331, 335, 342, 343, 438, 439, 441, 441]}, "(0, ζ, 0)": {"ζ = 0": [0, 0, 0, 22, 32, 39, 43, 51, 56, 61, 62, 67, 73, 76, 80, 82, 88, 90, 92, 98, 104, 107, 123, 124, 127, 127, 153, 158, 162, 164, 166, 175, 180, 189, 195, 201, 208, 214, 221, 237, 241, 248, 254, 258, 264, 269, 275, 282, 285, 290, 314, 320, 322, 328, 335, 372, 410, 440, 443, 443], "ζ = 1/4*": [9, 16, 24, 30, 34, 44, 50, 53, 60, 64, 65, 69, 72, 74, 78, 81, 90, 91, 94, 98, 102, 115, 116, 117, 127, 133, 150, 155, 164, 168, 168, 173, 181, 190, 195, 200, 208, 217, 219, 233, 240, 241, 249, 257, 260, 261, 278, 285, 289, 302, 310, 317, 320, 324, 337, 364, 421, 440, 444, 444], "ζ = 5/12*": [-1, 8, 32, 32, 39, 45, 47, 50, 61, 63, 65, 67, 74, 76, 79, 85, 88, 96, 101, 107, 111, 112, 115, 118, 124, 134, 145, 149, 161, 163, 168, 173, 186, 188, 199, 199, 211, 216, 223, 230, 233, 237, 247, 252, 259, 261, 284, 286, 289, 298, 312, 316, 318, 320, 344, 354, 431, 438, 444, 444], "ζ = 1/2": [4, 4, 33, 33, 43, 43, 47, 47, 62, 62, 65, 65, 75, 75, 82, 82, 93, 93, 105, 105, 115, 115, 117, 117, 127, 127, 146, 146, 161, 161, 171, 171, 187, 187, 200, 200, 214, 214, 226, 226, 235, 235, 249, 249, 260, 260, 286, 286, 292, 292, 317, 317, 317, 317, 349, 349, 435, 435, 444, 444]}, "(0, 0, ζ)": {"ζ = 0": [-13, 0, 0, 0, 39, 43, 43, 51, 56, 61, 61, 73, 75, 76, 80, 83, 88, 90, 97, 98, 104, 106, 122, 123, 127, 139, 157, 158, 164, 166, 166, 174, 180, 189, 195, 201, 213, 215, 221, 234, 241, 248, 256, 258, 262, 264, 282, 283, 287, 290, 314, 320, 322, 328, 335, 369, 411, 413, 443, 443], "ζ = 1/4*": [-16, 15, 19, 29, 35, 40, 44, 47, 56, 59, 66, 67, 76, 76, 80, 85, 87, 93, 93, 98, 103, 104, 118, 130, 132, 134, 155, 159, 162, 168, 171, 176, 179, 192, 193, 205, 210, 215, 218, 229, 246, 250, 253, 256, 257, 270, 277, 281, 289, 294, 302, 311, 327, 334, 344, 367, 411, 413, 443, 443], "ζ = 1/2": [14, 14, 30, 30, 33, 33, 48, 48, 57, 57, 68, 68, 74, 74, 82, 82, 86, 86, 99, 99, 103, 103, 123, 123, 134, 134, 155, 155, 168, 168, 175, 175, 184, 184, 204, 204, 210, 210, 221, 221, 248, 248, 252, 252, 266, 266, 277, 277, 293, 293, 302, 302, 332, 332, 359, 359, 412, 412, 443, 443]}}, "density_of_states": {"bin_width_cm-1": 25, "percent_of_modes": [2, 8, 10, 9, 8, 5, 8, 5, 7, 7, 5, 6, 5, 4, 1, 0, 2, 5], "percent_imaginary": 2.5}, "mean_frequency_cm-1": null, "zero_point_energy_meV_per_atom": null, "vibrational_entropy_J_per_K_mol_atoms": null, "isochoric_heat_capacity_J_per_K_mol_atoms": null}, "structure": {"cell": {"a": 5.842, "b": 6.276, "c": 10.289, "beta": 125.13}, "sites": [["Ag", "4e", 0.2511, 0.0465, 0.7372], ["Ba", "2a", 0, 0, 0], ["Zn", "2d", 0.5, 0, 0.5], ["F", "4e", 0.1576, 0.1099, 0.2863], ["F", "4e", 0.2487, 0.6525, 0.0383], ["F", "4e", 0.4526, 0.2345, 0.1038]], "relaxed_in": "r²SCAN", "starting_structure": "a calculated one from the Alexandria database"}, "ground_state": {"method": "r²SCAN", "program": "our DFT code", "energy_above_hull_meV_per_atom": 77, "magnetic_order": "none"}, "notes_on_the_results": {"notes": ["There are imaginary modes at 4 of the 8 wavevectors that were calculated. The lowest calculated mode is 52i cm⁻¹ at q = (1/2, 0, 0). It has 44% of its kinetic energy on Ba, 39% on F and 17% on Ag. F moves furthest. So the crystal would distort at 0 K, unless zero-point motion prevents it. Heat can make such a structure stable, which harmonic phonons can't show.", "The sums over the modes don't count as values, since they need every mode to be real. With every imaginary mode, which is 2.5% of all, taken as a real one of the same size, the sums over the zone give a mean frequency of 182 cm⁻¹, a zero-point energy of 33.9 meV per atom, and at 298 K an entropy of 35.8 and a heat capacity of 22.9 J/(K·mol of atoms). The lowest gap in the spectrum runs from 372 to 410 cm⁻¹."]}, "run_times": {"this_property": ["Our DFT code, r²SCAN single point, 145 runs: from 8 s (20 atoms, 96 k-points) to 2.4 min (40 atoms, 48 k-points) on 16 vCPUs, summing to 2.0 h.", "Our DFT code, r²SCAN DFPT permittivity and Born charges with their ground state (20 atoms, 60 k-points, further k-points of its own for the field's response): 83 s on 16 vCPUs (Intel Xeon).", "phonopy, phonon spectrum and thermal properties from given force constants (20 atoms): 16 s on 4 vCPUs (Intel Xeon).", "phonopy, phonon density of states from given force constants (20 atoms): 5 s on 4 vCPUs (Intel Xeon).", "phonopy, phonon dispersion from given force constants (20 atoms): 3 s on 4 vCPUs (Intel Xeon).", "Together these used 32 vCPU-hours."]}}